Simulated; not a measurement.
{"molecule": "PH2(OMe)", "what": "The cross section and rate for the ionisation of methoxyphosphine by electrons, with its polarisability, in the gas", "formula": "CH5OP", "ligands": {"OMe": "methoxo"}, "about": "Each species is calculated as one molecule in vacuum, in its lowest form found. Molecules are chosen to fill series, and some have never been made.", "series": ["The ions of MH2(OMe), in the gas", "The ions of PH2X, in the gas", "The ions of PHₙ(OMe), in the gas", "The ions of PH₃₋ₙ(OMe)ₙ, in the gas"], "method": {"structure": "The lowest form found of the neutral, a singlet, from starts that the learned potential OrbMol-v2 proposed. It was relaxed in ωB97X-D3(BJ), in PySCF.", "cross_section": "The binary-encounter-Bethe (BEB) model of Kim and Rudd (Phys. Rev. A 50, 3954), a formula with no fitted constant, on the binding and kinetic energies of Hartree–Fock orbitals from PySCF 2.15.1. Those are in def2-TZVP. The level with the largest share (96%) of the orbital that ωB97X-D3(BJ)'s ion lacks is moved to ωB97M-V's vertical ionisation energy, as is any that lies above that, and the others keep Hartree–Fock's energies, which are often too deep. The rates depend strongly on those levels, so they're rougher than the peak. It's the total over all the ions that a collision gives, but leaves out excitation followed by autoionisation. Orbitals of like energies are listed together. Atoms beyond Ne have that basis uncontracted, and SBKJC core potentials, after Huo and Kim (Chem. Phys. Lett. 319, 576). Ionisation from those cores is left out.", "on_G₀W₀'s_levels": "The same sum, on ωB97X-D3(BJ)'s orbitals in that basis, with their binding energies from PySCF's G₀W₀ (density-fitted, by analytic continuation), and with no level moved. Each estimates a band of the photoelectron spectrum, without spin–orbit coupling, though beyond about 20 eV a real band often breaks up into satellites. Levels that DFT puts deeper than 40 eV only keep DFT's energies, and are marked so. A level's make-up is Löwdin's, in the free atoms' orbitals.", "dipole_and_polarisability": "ωB97M-V without its VV10 term, in PySCF, with all electrons in x2c-TZVPPall and diffuse functions. The polarisability is the electronic part alone, from the dipole in small static fields."}, "checks_against_measurements": ["On 13 measured peak cross sections of main-group molecules (etchants, CO2 and halides of Si, Ga, Ge and Sn), BEB on Hartree–Fock's levels is off by a mean of 1.54 Å² (20.6%), and it misses the limits that were set beforehand (20% in values, 50% in their differences, and 85% of those with the right sign). Its mean signed error is -9.8%, and its largest is 3.71 Å². Its differences between related molecules are 38% off, and 10 of the 11 that are clearly not zero have the right sign. On those 13, BEB on G₀W₀'s levels is off by 22.7%, and misses the limits too. On 7 more (alcohols, oxides of nitrogen and C2H2), which are too few to judge, the two are off by 12.5% and 20.6%, or 16.1% and 19.5% with a rough value for SiMe4.", "The rates, and the cross sections away from the peak, aren't checked.", "On 240 measured photoelectron bands up to 20 eV, of 50 small closed-shell molecules with no metal (matched in order), G₀W₀ is off by a mean of 0.24 eV (1.6%) and at most 1.0 eV, which passes the limit of 3% that was set beforehand. On 58 measured first bands of closed shells, many with heavy atoms, G₀W₀ is off by a mean of 0.15 eV (1.3%) and at most 0.5 eV, which passes the limit of 3% that was set beforehand. Radicals' aren't checked.", "On 16 measured polarisabilities (of hydrides, halides, three metallocenes and OsO4), ωB97M-V is off by a mean of 0.31 Å³ (3.6%), which passes the limit of 6% that was set beforehand, as do its trends. It had no case like this one, so this counts as unchecked."], "vertical_ionisation_energy_eV": {"ωB97M-V": 10.03, "PBE0-D3(BJ)": 9.89, "r²SCAN-D4": 9.81, "B2GP-PLYP-D3(BJ)": 9.93, "CCSD(T)": 10.06}, "Hartree–Fock_orbitals_[binding_eV,kinetic_eV,electrons]": [[10.2, 19.4, 2, "moved to the ionisation energy"], [12.3, 45.6, 2], [13.6, 47.1, 2], [14.4, 23.8, 2], [17.2, 34.6, 2], [17.5, 41.2, 2], [17.8, 34.8, 2], [22.4, 24.7, 2], [25.9, 38.2, 2], [37.5, 67.4, 2], [307.1, 436.0, 2], [559.8, 794.4, 2]], "BEB_cross_section_Å²": {"12 eV": 0.343, "15 eV": 1.11, "20 eV": 2.77, "30 eV": 5.41, "50 eV": 7.63, "70 eV": 8.13, "100 eV": 7.94, "200 eV": 6.32, "500 eV": 3.72, "1000 eV": 2.25}, "its_peak": {"eV": 75, "Å²": 8.14}, "BEB_rate_coefficient_for_Maxwellian_electrons_m³_per_s": {"kT = 2 eV": {"value": 1.9e-16, "with_the_methods'_highest_and_lowest_ionisation_energies": [1.8e-16, 2.1e-16]}, "kT = 3 eV": {"value": 1.5e-15, "with_the_methods'_highest_and_lowest_ionisation_energies": [1.5e-15, 1.6e-15]}, "kT = 5 eV": {"value": 1e-14, "with_the_methods'_highest_and_lowest_ionisation_energies": [1e-14, 1.1e-14]}, "kT = 10 eV": {"value": 5.4e-14, "with_the_methods'_highest_and_lowest_ionisation_energies": [5.4e-14, 5.6e-14]}}, "on_G₀W₀'s_levels": {"G₀W₀_levels_[binding_eV,kinetic_eV,electrons,make-up]": [[10.1, 21.1, 2, "65% P 3p"], [11.2, 50.9, 2, "63% O 2p, 28% H 1s"], [12.5, 50.2, 2, "54% O 2p, 20% H 1s"], [13.8, 22.2, 2, "45% H 1s, 33% P 3p"], [16.0, 33.5, 2, "43% C 2p, 24% O 2p"], [16.4, 32.0, 2, "37% C 2p, 28% O 2p"], [16.4, 41.6, 2, "40% O 2p"], [20.3, 26.4, 2, "33% P 3s, 31% H 1s"], [23.3, 37.9, 2, "34% C 2s, 26% H 1s"], [32.0, 67.0, 2, "64% O 2s"], [281.0, 435.6, 2, "99% C 1s", "DFT's"], [523.4, 793.8, 2, "100% O 1s", "DFT's"]], "BEB_cross_section_Å²": {"12 eV": 0.367, "15 eV": 1.29, "20 eV": 3.21, "30 eV": 6.13, "50 eV": 8.48, "70 eV": 8.96, "100 eV": 8.7, "200 eV": 6.89, "500 eV": 4.03, "1000 eV": 2.44}, "its_peak": {"eV": 74, "Å²": 8.97}, "BEB_rate_coefficient_for_Maxwellian_electrons_m³_per_s": {"kT = 2 eV": 2.1e-16, "kT = 3 eV": 1.7e-15, "kT = 5 eV": 1.2e-14, "kT = 10 eV": 6.1e-14}, "agreement": "Its first level, at 10.12 eV, is 1% above ωB97M-V's vertical ionisation energy. Its peak is 10% above that on Hartree–Fock's levels, and its rate at kT = 3 eV is 14% above theirs."}, "in_ωB97M-V": {"dipole_moment_D": 1.79, "mean_polarisability_Å³": 6.75}, "atoms_in_ωB97X-D3(BJ)_Å": "P 0.000 0.000 0.000; H -0.259 -0.839 1.126; H 0.070 1.159 0.831; C 2.465 -0.274 0.897; O 1.594 -0.295 -0.223; H 2.455 0.712 1.375; H 3.471 -0.496 0.538; H 2.165 -1.029 1.633", "run_times": ["ωB97X-D3(BJ) relaxations of a neutral species, with its vibrations, and its single points in four functionals and with spin–orbit coupling, and its ions at that structure, its Hartree–Fock orbitals and its dipole in small fields, in PySCF (8 atoms): 190 s on 4 vCPUs (AMD EPYC).", "ωB97X-D3(BJ) single points of a neutral and its cation, with the neutral's Hartree–Fock orbitals and G0W0 levels, in PySCF (8 atoms): 30 s on 4 vCPUs (AMD EPYC)."]}